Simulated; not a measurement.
{"material": "amorphous SiO₂/largely crystalline HfO₂ with an oxide layer of 75% Mg and 25% Ta", "family": "dipole layers between amorphous silica and largely crystalline hafnia", "design": {"dopant": "Mg", "codopant": "Ta", "share": 25}, "added_cations_1e14_per_cm2": {"Mg": 5.44, "Ta": 1.81}, "method": "Learned potentials made this structure. NEP89 quenched the two films, and PET-MAD relaxed them, and then, with every mass set to 25 u, melted the middle of the stack at 5000 K, held it at 3200 K for 4.5 ps, cooled it to 1400 K in 9 ps and then to 100 K, and relaxed it. r²SCAN at 500 eV (PAW, Γ point, dipole correction) then relaxed it for up to 12 steps, towards 0.12 eV/Å. Atoms tagged 0 stayed where the potentials put them, and those tagged 2 moved as one body. The undoped stacks' and crystalline oxides' values were calculated beforehand in the DFT code, with the same PAW files. A threshold shift is the vacuum step of a blank, which is the same stack with a layer of HfO₂, less this stack's.", "check_against_measurements": "This method missed its check: for six elements, differences between mean shifts were 0.32 V off, where 0.25 was allowed and predicting no change gives 0.44. That supports a large change's direction, and not its size. The other quantities are unchecked.", "limits": "There is no silicon channel, gate metal or fixed charge, and the layer was put at the interface by hand. The potentials have no explicit long-range electrostatics. PET-MAD's energies favour large dipoles more than r²SCAN's do, so it probably exaggerates differences between layers. The slab's free faces can set its gap. The melt's height is fixed by an assumed volume for each oxide, which the added thickness mostly repeats.", "note": "This is one small glass. Its step scatters from glass to glass by 0.6 to 1.2 V, depending on the layer, so only the mean of many is a prediction. A state's shares are as the DFT code divides it among the atoms, and another division would give other shares.", "zero_of_the_shifts": "The blank only adds HfO₂ to HfO₂, which should shift nothing, yet its vacuum step lies 0.26 ± 0.05 V from that of the stack with no layer, for an unknown cause. So the zero of these shifts is unsure by about that much, and those from the blank were mostly more negative than the measured ones.", "threshold_shift_of_all_cells_V": {"mean": -0.267, "standard_error": 0.081, "cells": 128, "mean_from_the_stack_with_no_layer": -0.003}, "r2SCAN": {"vacuum_step_hafnia_less_silica_eV": -1.625, "slab_gap_eV": 4.043, "highest_filled_state_shares": {"O": 0.93, "Si": 0.0, "Hf": 0.06, "Mg": 0.0, "Ta": 0.0}, "lowest_empty_state_shares": {"O": 0.37, "Si": 0.01, "Hf": 0.22, "Mg": 0.0, "Ta": 0.41}, "threshold_shift_V": -0.298, "largest_force_left_eV_per_angstrom": 0.068, "dopants": {"Mg": {"effective_coordination_number": 4.2, "oxygen_bond_angstrom": 2.035, "share_of_its_oxygens_on_Si": 0.43, "share_of_its_oxygens_on_Hf": 0.67}, "Ta": {"effective_coordination_number": 5.12, "oxygen_bond_angstrom": 1.943, "share_of_its_oxygens_on_Si": 0.45, "share_of_its_oxygens_on_Hf": 0.45}}, "Si_O_Si_bridges": 43, "oxygens_on_one_Si": 11, "O_O_bonds": 0}, "structure_from_the_learned_potentials": {"cell_angstrom": [10.5, 10.5, 28.0], "elements": "O O O O O Si O Si O O O O Si O Si O Si O Si O O O O Si O Si Si Si O Si O O O Si O Si Si O Si Si O O Si O O Si O Si O O O O O O O Si Si O O O O Si O O O O O O Si O O Si O O O O Hf O Hf Hf Hf Hf O O O O O O O Hf O O O O O O Hf O Hf Hf O O O O O O Hf O O O O Hf O Hf O O O Hf O Hf O O O O Hf O O O O O Hf Hf Hf O O Hf Hf O O Hf O Hf Hf Hf O O Mg O Mg O Ta Mg Mg Mg Mg O O O O Ta O O O", "tags": "1110100010101001100111111110100100011111110100100011001110100000010000101121112222212122212111212212111121221121212122222211221222121111121121121111111111111111111", "positions_angstrom": [[4.123, 1.736, 10.042], [2.635, 7.719, 9.83], [5.167, 4.01, 12.027], [7.817, 4.798, 7.904], [1.2, 6.132, 11.201], [1.522, 1.25, 6.153], [5.402, 3.393, 7.647], [4.64, 0.647, 6.284], [5.286, 9.805, 13.44], [2.52, 8.545, 5.333], [4.144, 4.648, 9.688], [1.077, 5.396, 6.633], [5.356, 0.833, 9.445], [9.558, 6.74, 7.865], [8.636, 4.002, 6.747], [6.85, 1.442, 9.545], [2.526, 7.254, 11.41], [3.071, 0.876, 6.039], [10.462, 2.067, 8.506], [4.12, 8.124, 11.978], [1.619, 8.326, 12.321], [7.553, 6.899, 9.502], [3.348, 0.138, 11.971], [10.125, 6.257, 11.174], [8.615, 1.193, 11.459], [0.756, 9.053, 13.473], [4.626, 9.657, 11.969], [1.106, 8.886, 6.05], [9.295, 5.893, 12.533], [4.436, 5.568, 5.652], [0.708, 10.421, 5.59], [0.36, 3.071, 9.764], [4.964, 9.688, 5.65], [10.241, 6.297, 6.445], [1.336, 2.779, 5.547], [8.097, 8.092, 10.485], [3.819, 4.522, 11.264], [7.993, 9.563, 9.844], [2.928, 0.712, 10.528], [8.207, 0.651, 9.992], [3.469, 5.941, 11.936], [9.398, 5.16, 10.115], [2.011, 4.146, 6.18], [9.385, 0.982, 8.953], [1.316, 8.785, 7.677], [4.153, 4.334, 8.131], [1.464, 1.235, 10.831], [5.995, 3.208, 6.122], [0.04, 7.7, 5.667], [4.352, 5.691, 7.272], [9.693, 7.732, 10.638], [5.841, 8.179, 19.2], [7.597, 3.036, 6.016], [9.241, 5.176, 5.778], [2.843, 10.202, 9.283], [1.165, 2.787, 11.169], [6.19, 4.346, 13.242], [9.753, 3.099, 7.488], [7.478, 8.116, 11.972], [5.626, 4.54, 5.257], [3.855, 8.33, 7.572], [4.02, 8.399, 5.942], [4.667, 7.1, 5.206], [5.421, 1.825, 5.518], [1.115, 1.322, 7.698], [5.387, 10.059, 10.543], [2.792, 3.655, 7.533], [5.012, 0.698, 7.868], [2.661, 8.774, 8.594], [3.067, 4.83, 5.138], [2.575, 3.508, 11.445], [8.626, 5.834, 8.833], [9.264, 0.301, 19.203], [5.624, 1.395, 15.732], [2.253, 1.974, 22.861], [3.576, 7.638, 18.011], [2.186, 1.285, 17.128], [5.914, 3.134, 19.022], [7.503, 8.371, 22.434], [2.251, 5.785, 21.339], [0.502, 8.372, 22.437], [0.503, 3.121, 22.436], [7.503, 6.898, 21.046], [0.955, 7.925, 17.45], [0.502, 9.623, 20.852], [0.875, 2.525, 17.94], [0.503, 1.65, 21.046], [5.754, 7.226, 22.86], [0.503, 4.373, 20.854], [5.513, 6.814, 17.512], [9.25, 9.665, 22.808], [1.496, 8.609, 14.859], [4.533, 5.076, 17.006], [9.655, 8.577, 13.394], [9.252, 1.974, 22.86], [9.48, 2.228, 15.443], [4.003, 8.371, 22.437], [7.502, 1.649, 21.046], [6.262, 9.999, 15.193], [5.752, 5.785, 21.338], [7.509, 3.058, 16.945], [9.131, 3.123, 18.878], [5.689, 0.311, 19.12], [9.046, 8.382, 18.338], [2.252, 7.225, 22.862], [2.274, 10.45, 19.094], [5.752, 0.536, 21.336], [9.252, 7.224, 22.862], [6.881, 8.123, 14.583], [3.814, 2.402, 17.63], [4.0, 4.371, 20.855], [0.316, 9.492, 18.681], [7.502, 9.622, 20.85], [4.223, 9.408, 18.785], [4.0, 9.621, 20.853], [2.299, 5.04, 19.17], [2.25, 9.666, 22.81], [2.252, 0.536, 21.337], [0.503, 6.899, 21.047], [9.252, 0.536, 21.335], [5.752, 1.975, 22.861], [5.752, 4.417, 22.812], [7.677, 0.433, 17.18], [7.437, 6.033, 17.341], [7.502, 3.121, 22.437], [4.003, 1.649, 21.047], [2.324, 2.094, 15.341], [4.002, 6.898, 21.05], [7.5, 4.372, 20.853], [2.249, 4.416, 22.813], [7.482, 4.342, 18.668], [9.253, 5.786, 21.338], [7.37, 9.508, 18.65], [0.23, 2.96, 12.47], [9.291, 5.651, 19.178], [7.424, 2.42, 15.024], [4.157, 4.159, 18.722], [9.252, 4.414, 22.81], [4.043, 7.41, 15.4], [9.327, 1.705, 17.45], [5.753, 9.667, 22.81], [0.439, 4.314, 18.738], [9.457, 6.676, 17.218], [4.003, 3.121, 22.438], [9.104, 6.752, 15.254], [0.46, 0.145, 13.453], [5.988, 1.709, 17.709], [7.589, 3.465, 13.158], [9.001, 10.468, 12.956], [5.986, 8.947, 16.976], [2.618, 8.206, 16.324], [0.641, 1.957, 14.246], [4.179, 2.944, 15.642], [8.927, 3.196, 11.792], [5.102, 7.393, 13.61], [0.217, 5.218, 17.024], [7.711, 0.533, 14.3], [6.523, 5.926, 13.363], [5.668, 5.617, 19.217], [8.254, 7.167, 13.652], [0.351, 0.198, 17.093], [5.658, 3.714, 14.63], [3.288, 9.92, 16.777]]}, "structure_after_r2SCAN": {"cell_angstrom": [10.5, 10.5, 28.0], "elements": "O O O O O Si O Si O O O O Si O Si O Si O Si O O O O Si O Si Si Si O Si O O O Si O Si Si O Si Si O O Si O O Si O Si O O O O O O O Si Si O O O O Si O O O O O O Si O O Si O O O O Hf O Hf Hf Hf Hf O O O O O O O Hf O O O O O O Hf O Hf Hf O O O O O O Hf O O O O Hf O Hf O O O Hf O Hf O O O O Hf O O O O O Hf Hf Hf O O Hf Hf O O Hf O Hf Hf Hf O O Mg O Mg O Ta Mg Mg Mg Mg O O O O Ta O O O", "tags": "1110100010101001100111111110100100011111110100100011001110100000010000101121112222212122212111212212111121221121212122222211221222121111121121121111111111111111111", "positions_angstrom": [[4.15, 1.729, 10.041], [2.6, 7.646, 9.752], [5.187, 3.945, 11.953], [7.817, 4.798, 7.904], [1.23, 6.07, 11.153], [1.522, 1.25, 6.153], [5.402, 3.393, 7.647], [4.64, 0.647, 6.284], [5.321, 9.573, 13.368], [2.52, 8.545, 5.333], [4.139, 4.666, 9.677], [1.077, 5.396, 6.633], [5.379, 0.829, 9.433], [9.558, 6.74, 7.865], [8.636, 4.002, 6.747], [6.874, 1.43, 9.524], [2.555, 7.212, 11.337], [3.071, 0.876, 6.039], [10.462, 2.067, 8.506], [4.11, 8.08, 11.797], [1.636, 8.285, 12.224], [7.549, 6.887, 9.492], [3.422, 0.134, 11.982], [10.16, 6.203, 11.126], [8.689, 1.212, 11.402], [0.768, 8.97, 13.389], [4.651, 9.593, 11.897], [1.106, 8.886, 6.05], [9.323, 5.778, 12.459], [4.436, 5.568, 5.652], [0.708, 10.421, 5.59], [0.361, 3.042, 9.774], [4.964, 9.688, 5.65], [10.241, 6.297, 6.445], [1.336, 2.779, 5.547], [8.114, 8.063, 10.471], [3.835, 4.495, 11.245], [8.038, 9.55, 9.87], [2.969, 0.702, 10.544], [8.235, 0.646, 9.964], [3.488, 5.905, 11.942], [9.419, 5.12, 10.067], [2.011, 4.146, 6.18], [9.386, 0.962, 8.896], [1.316, 8.785, 7.677], [4.153, 4.334, 8.131], [1.501, 1.212, 10.845], [5.995, 3.208, 6.122], [0.04, 7.7, 5.667], [4.352, 5.691, 7.272], [9.706, 7.68, 10.617], [5.913, 7.896, 19.023], [7.597, 3.036, 6.016], [9.241, 5.176, 5.778], [2.862, 10.174, 9.32], [1.193, 2.76, 11.16], [6.233, 4.249, 13.149], [9.753, 3.099, 7.488], [7.466, 8.042, 11.942], [5.626, 4.54, 5.257], [3.855, 8.33, 7.572], [4.02, 8.399, 5.942], [4.667, 7.1, 5.206], [5.421, 1.825, 5.518], [1.115, 1.322, 7.698], [5.425, 10.042, 10.502], [2.792, 3.655, 7.533], [5.012, 0.698, 7.868], [2.661, 8.774, 8.594], [3.067, 4.83, 5.138], [2.599, 3.48, 11.425], [8.626, 5.834, 8.833], [9.293, 0.041, 18.976], [5.632, 1.225, 15.564], [2.308, 1.694, 22.64], [3.633, 7.371, 17.799], [2.235, 1.014, 16.904], [5.952, 2.883, 18.841], [7.558, 8.091, 22.213], [2.306, 5.505, 21.118], [0.557, 8.092, 22.215], [0.558, 2.841, 22.215], [7.558, 6.618, 20.825], [0.989, 7.649, 17.287], [0.557, 9.343, 20.63], [0.899, 2.243, 17.705], [0.558, 1.37, 20.825], [5.809, 6.946, 22.639], [0.558, 4.093, 20.632], [5.59, 6.548, 17.318], [9.305, 9.385, 22.586], [1.475, 8.465, 14.759], [4.567, 4.819, 16.796], [9.666, 8.495, 13.317], [9.306, 1.694, 22.639], [9.491, 2.026, 15.261], [4.058, 8.091, 22.216], [7.556, 1.369, 20.825], [6.32, 9.837, 15.114], [5.807, 5.505, 21.117], [7.528, 2.783, 16.783], [9.178, 2.852, 18.665], [5.752, 0.056, 18.922], [9.087, 8.126, 18.15], [2.307, 6.945, 22.641], [2.322, 10.187, 18.873], [5.806, 0.256, 21.114], [9.307, 6.944, 22.64], [6.932, 7.951, 14.57], [3.826, 2.148, 17.472], [4.055, 4.091, 20.634], [0.364, 9.237, 18.463], [7.557, 9.342, 20.629], [4.293, 9.135, 18.554], [4.055, 9.341, 20.632], [2.342, 4.773, 18.96], [2.305, 9.386, 22.589], [2.307, 0.256, 21.116], [0.558, 6.619, 20.826], [9.307, 0.256, 21.114], [5.807, 1.695, 22.64], [5.807, 4.137, 22.591], [7.702, 0.118, 16.909], [7.494, 5.772, 17.139], [7.557, 2.841, 22.215], [4.058, 1.369, 20.826], [2.375, 1.904, 15.165], [4.057, 6.618, 20.829], [7.555, 4.092, 20.632], [2.304, 4.136, 22.592], [7.526, 4.072, 18.459], [9.308, 5.505, 21.116], [7.416, 9.239, 18.46], [0.26, 2.949, 12.448], [9.356, 5.375, 18.963], [7.441, 2.248, 14.84], [4.191, 3.903, 18.517], [9.307, 4.134, 22.588], [4.033, 7.175, 15.138], [9.368, 1.43, 17.239], [5.808, 9.387, 22.588], [0.494, 4.022, 18.514], [9.551, 6.422, 17.063], [4.057, 2.84, 22.216], [9.195, 6.57, 15.117], [0.494, 0.058, 13.352], [6.0, 1.475, 17.534], [7.625, 3.377, 13.035], [9.061, 10.422, 12.84], [5.924, 8.736, 16.861], [2.662, 7.935, 16.129], [0.672, 1.871, 14.126], [4.206, 2.791, 15.49], [9.0, 3.251, 11.688], [5.141, 7.304, 13.419], [0.291, 4.944, 16.812], [7.69, 0.388, 14.105], [6.571, 5.823, 13.266], [5.71, 5.355, 18.996], [8.295, 7.073, 13.577], [0.39, -0.07, 16.871], [5.7, 3.573, 14.509], [3.336, 9.657, 16.562]]}, "run_times": ["melt and quench of 2 cells with the learned potential PET-MAD, 64 runs (163 atoms): 2,509 to 5,820 s each on 4 vCPUs (AMD EPYC, Intel Xeon).", "r²SCAN relaxation, 128 runs (163 atoms): 96 to 949 s each on 16 vCPUs (AMD EPYC, Intel Xeon).", "HSE06 single point, 4 runs (163 atoms): 372 to 1,101 s each on 16 vCPUs (AMD EPYC, Intel Xeon)."]}